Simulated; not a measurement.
{"formula": "Zr6SnTe", "space_group": "Pm-3", "property": "electric field gradients and quadrupole couplings", "method": {"name": "r²SCAN", "program": "dft", "known_error": "In our tests on 74 crystals, 83 quadrupole couplings of various elements lay typically 10% from the measured ones, and within 25% four times in five, though small ones can be far off."}, "notes": ["The gradients are for atoms at rest. Vzz is the tensor's principal value of largest size. A coupling is the size of eQVzz/h, for the isotope's tabulated quadrupole moment Q (Stone, IAEA, INDC(NDS)-0833, 2021).", "Spin–orbit coupling is left out, which can move the gradients at and beside Sn and Te. In our tests it moved some heavy elements' by next to nothing, and Bi's in Bi₂Se₃ by over half."], "caution": "Some of these results are doubtful; see the notes after them.", "values": {"sites": {"Zr": {"Vzz_1e21_V_per_m2": 7.97, "asymmetry": 0.8, "Vzz_axis": "along ⟨100⟩ (towards a neighbouring Zr)", "isotope": "91Zr", "quadrupole_coupling_size_MHz": 33.9, "highest_NQR_line_MHz": 9.27}, "Sn": {"Vzz_1e21_V_per_m2": 0.0}, "Te": {"Vzz_1e21_V_per_m2": 0.0}}}, "structure": {"cell": {"a": 5.616}, "sites": [["Zr", "6f", 0.2468, 0, 0.5], ["Sn", "1a", 0, 0, 0], ["Te", "1b", 0.5, 0.5, 0.5]], "relaxed_in": "r²SCAN", "starting_structure": "a calculated one from the Alexandria database"}, "ground_state": {"method": "r²SCAN", "program": "dft", "energy_above_hull_meV_per_atom": 92, "magnetic_order": "none"}, "notes_on_the_results": {"notes": ["Where the asymmetry is near 1, Vzz's sign and axis say little."]}, "run_times": {"this_property": ["r²SCAN single point with electric field gradients (8 atoms, 2,662 k-points): 17 s on 16 vCPUs (Intel Xeon).", "r²SCAN single point with electric field gradients (8 atoms, 1,024 k-points): 14 s on 4 vCPUs (AMD EPYC).", "Together these used 5.5 vCPU-minutes."]}}